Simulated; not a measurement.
{"formula": "Ba4MnRuO8", "space_group": "Cmmm", "property": "Bader charges", "method": {"name": "r²SCAN+U (U = 1.7 eV on Mn), with Bader's analysis of the density", "program": "our DFT code", "known_error": "In our tests on over 100 crystals, our DFT code's and VASP's mean charges of an element differed by 0.01 e in the median, and by about 0.3 e at most, in perchlorates, where our DFT code's match a calculation with all the electrons."}, "notes": ["Sites are numbered by element in the order of the structure's list, and are given only where an element's atoms differ by 0.05 e or more.", "A Bader charge is not an oxidation state: in a salt it's usually smaller, and in an alloy it also counts how the atoms share the space.", "Our own script averages the atoms' charges, and gives any maximum of the density on a bond between two like atoms of a non-metal or metalloid to those atoms.", "The remaining notes are on the crystal's structure and ground state.", "r²SCAN+U can choose the wrong magnetic order, or give one to a crystal that really has none."], "caution": "The crystal's structure or ground state is in some doubt; see the notes after the results.", "values": {"mean_charges_e": {"Ba": 1.55, "Mn": 1.81, "Ru": 2.04, "O": -1.26}, "charges_of_unlike_sites_e": {"O1": -1.35, "O2": -1.25, "O3": -1.22}, "mean_basin_volumes_Å3": {"Ba": 23.1, "Mn": 7.8, "Ru": 9.7, "O": 13.3}}, "structure": {"cell": {"a": 5.75, "b": 13.087, "c": 5.748}, "sites": [["Ba", "4i", 0, 0.3557, 0], ["Ba", "4j", 0, 0.1425, 0.5], ["Mn", "2a", 0, 0, 0], ["Ru", "2c", 0.5, 0, 0.5], ["O", "4i", 0, 0.1476, 0], ["O", "4j", 0, 0.3477, 0.5], ["O", "8o", 0.2593, 0, 0.2587]], "relaxed_in": "r²SCAN+U (U = 1.7 eV on Mn)", "starting_structure": "a guess, made by putting other elements into another crystal's structure, and relaxing or resizing it with learned potentials"}, "ground_state": {"method": "r²SCAN+U", "program": "our DFT code", "energy_above_hull_meV_per_atom": 0, "magnetic_order": "antiferromagnetic", "kind_of_order_is_decided_in_this_method": false}, "notes_on_the_results": {"notes": ["The remaining notes are on the crystal's structure and ground state.", "The magnetic order is undecided, since the lowest states are too close to rank with confidence.", "The crystal has moments on Ru, which has no U, and in our tests on such compounds the gap in r²SCAN+U was typically a third of HSE06's.", "The ground state leaves out spin–orbit coupling, which is strong on Ru, and can change or remove the moments, and with them the order and any gap."]}, "run_times": {"this_property": ["Our DFT code, r²SCAN+U single point with Bader charges (28 atoms, 100 k-points, spin-polarised): 49 s on 16 vCPUs (AMD EPYC)."]}}